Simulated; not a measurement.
{"formula": "Sc4Co3Zn", "space_group": "P4/mmm", "property": "magnetic moments under pressure", "method": {"name": "r²SCAN, from cells of slightly less and more volume with the shape and atoms relaxed, at 0 K", "program": "dft", "known_error": "In our tests of r²SCAN on three strongly magnetic metals, the net moment's fall with pressure was within 12% of the measured one in two of them, but three times too small in YFe₂, and in 29 crystals whose d ln m/d ln V was 1 or more, another meta-GGA found no magnetic order in half, and typically differed by a factor of two in the rest."}, "notes": ["The remaining notes are on the crystal's structure and ground state.", "r²SCAN puts the magnetic metals Cr, Fe and Co too low in energy beside many of their compounds, so one that has been made can seem unstable, most of all where that element is among its competing phases.", "r²SCAN can give a metal moments that are too large, or that the real one lacks, and can choose the wrong order."], "values": {"log_moment_slope_with_log_volume": 1.73, "hydrostatic_bulk_modulus_GPa": 92.6}, "structure": {"cell": {"a": 3.172, "c": 12.993}, "sites": [["Sc", "2g", 0, 0, 0.1197], ["Sc", "2g", 0, 0, 0.3582], ["Co", "1c", 0.5, 0.5, 0], ["Co", "2h", 0.5, 0.5, 0.2445], ["Zn", "1d", 0.5, 0.5, 0.5]], "relaxed_in": "r²SCAN", "starting_structure": "a guess, made by putting other elements into another crystal's structure, and relaxing or resizing it with learned potentials"}, "ground_state": {"method": "r²SCAN", "program": "dft", "energy_above_hull_meV_per_atom": 1, "magnetic_order": "antiferromagnetic"}, "notes_on_the_results": {"notes": ["With 2% less and more volume (steps of 0.02 in ln V), and the shape and atoms relaxed, in the same magnetic order, the pressure changes by +1.93 and −1.77 GPa, which is a bulk modulus of 92.6 GPa. Each 1% of volume changes a by 0.32% and c by 0.36%.", "The integral of the spin density's size, which is 0.84 μB per atom, changes by −3.52% when squeezed and by +3.41% when stretched, so d ln m/d ln V is 1.73."]}, "run_times": {"this_property": ["r²SCAN relaxation in a fixed cell, 5 runs (16 atoms, 324 k-points, spin-polarised): from 13 s (2 steps) to 49 s (4 steps) on 16 vCPUs, summing to 2.5 min."]}}